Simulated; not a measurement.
{"material": "amorphous Ho₀.₇Ta₀.₃O₁.₈ on 4H-SiC", "family": "amorphous insulators on GaN and silicon carbide", "design": {"channel": "4H-SiC", "host": "Ho", "guest": "Ta", "share": 0.3, "nitrogen": 0}, "what": "one cell of amorphous Ho₀.₇Ta₀.₃O₁.₈", "formula": "Ho24Ta10O61", "method": "Quenched from the melt with the learned potential PET-MAD, which also gave the vibrations, and relaxed with its cell in r²SCAN (our DFT code). The gap with vibrations is from one snapshot, so its difference from the gap at rest is noisy. A gap is at Γ. It passes over one filled level for every 20 anions, and up to as many empty ones that are spread over fewer than ten atoms. The optical permittivity is from r²SCAN in VASP.", "check_against_measurements": {"summary": "Barriers for holes were compared with 18 photoemission values from three groups, mostly of simple oxides on GaN. A change of insulator within one group's values was 0.63 eV off, against 1.03 eV for predicting no change, but among the metal oxides alone it was hardly better than predicting no change. Barriers for electrons failed the same check (1.6 eV off, no better than no change), and oxynitrides, the interface's own dipole and the other properties are unchecked.", "properties": {"barrier for holes": {"bar": "missed, with an error in a change of 0.63 eV, where 0.5 was allowed and predicting no change gives 1.03", "least_change_taken_as_resolved": "0.65 eV"}}, "failed": {"barrier for electrons": "an error in a change of 1.63 eV, against a bar of 0.50 and 1.60 for predicting no change"}}, "known_limit": "Against 12 measured cases on GaN and SiC, ten of this method's conduction edges were within about 0.8 eV, as often high as low. MgO's was about 3 eV too low, and that of an oxide of Al and Ti 1.5 eV too high. So a change in the barrier for electrons between insulators was no better than predicting none. Where our DFT code holds a lanthanide's 4f shell in the core, it uses pslibrary's PAW files with an added f projector. That projector was set by agreement with VASP, so a repeat in VASP isn't wholly independent.", "caveats": ["The learned potential treated Ho as Y. DFT has Ho with its 4f shell in the core, so the edges leave out any 4f levels.", "By our own rule, a cell is partly crystallised if its cations' strongest Bragg peak is over half a perfect crystal's. Glassy ones have 0.15 to 0.4 of it, and some lie between.", "The hybrid's gaps of these glasses can miss those of real films by about 2 eV either way. Silica's is 9.9 eV against a measured 8.9 (Afanas'ev and Stesmans, 2000), and MgO's barriers on GaN are 2.3 eV for holes and 0.1 for electrons, against a measured 1.2 and 2.8 (Supardan and colleagues, 2019)."], "quench_ps": 14.1, "partly_crystallised": false, "density_g_cm3": 8.215, "optical_permittivity_zz": 3.841, "gap_ev": {"r2scan": 4.252, "hse06": 5.323, "dielectric_dependent_pbe0": 6.178, "dielectric_dependent_pbe0_with_vibrations": 6.007}, "cations": {"Ho": {"anions_around": 6.625, "median_bond_angstrom": 2.285}, "Ta": {"anions_around": 5.9, "median_bond_angstrom": 1.973}}, "largest_force_left_ev_angstrom": 0.043, "structure_from_learned_potential": {"lattice_angstrom": [[11.146, 0.0, 0.0], [0.0, 11.146, 0.0], [0.0, 0.0, 11.146]], "sites_fractional": [["O", 0.8686, 0.5383, 0.6381], ["Ho", 0.5201, 0.346, 0.745], ["O", 0.4649, 0.935, 0.9679], ["O", 0.915, 0.5953, 0.8541], ["Ho", 0.4787, 0.3475, 0.142], ["O", 0.767, 0.8533, 0.0788], ["O", 0.5696, 0.0544, 0.7561], ["O", 0.1751, 0.9043, 0.4044], ["O", 0.3378, 0.5339, 0.499], ["O", 0.354, 0.4633, 0.7597], ["O", 0.1468, 0.6164, 0.7477], ["O", 0.346, 0.7058, 0.3195], ["O", 0.1945, 0.3936, 0.3345], ["Ho", 0.5539, 0.6246, 0.3493], ["Ho", 0.9101, 0.9134, 0.9482], ["Ho", 0.7814, 0.108, 0.4345], ["O", 0.4177, 0.3259, 0.9382], ["Ta", 0.2391, 0.2204, 0.2276], ["O", 0.0068, 0.743, 0.5945], ["O", 0.7865, 0.0688, 0.9127], ["Ho", 0.2488, 0.3804, 0.6107], ["Ho", 0.382, 0.6704, 0.1067], ["Ho", 0.3813, 0.9417, 0.7427], ["O", 0.9054, 0.235, 0.7671], ["O", 0.5718, 0.7897, 0.2157], ["O", 0.9279, 0.7922, 0.287], ["O", 0.002, 0.8029, 0.8097], ["O", 0.7737, 0.1996, 0.2529], ["O", 0.0724, 0.2333, 0.2254], ["O", 0.5801, 0.5047, 0.6586], ["Ta", 0.879, 0.7006, 0.7185], ["Ho", 0.0583, 0.4252, 0.1531], ["O", 0.6846, 0.2726, 0.6559], ["Ho", 0.1042, 0.1373, 0.7792], ["O", 0.1726, 0.3261, 0.7964], ["O", 0.6451, 0.2516, 0.8801], ["Ho", 0.2155, 0.9589, 0.9965], ["Ta", 0.7571, 0.8149, 0.2475], ["O", 0.1221, 0.6414, 0.3954], ["O", 0.988, 0.0861, 0.4466], ["O", 0.9332, 0.4676, 0.3186], ["O", 0.2983, 0.7846, 0.6181], ["Ta", 0.747, 0.1485, 0.7598], ["Ta", 0.259, 0.555, 0.3484], ["O", 0.1712, 0.6035, 0.1699], ["O", 0.4049, 0.2547, 0.3031], ["Ta", 0.267, 0.4161, 0.9166], ["Ho", 0.4723, 0.9697, 0.1681], ["Ta", 0.4298, 0.1532, 0.453], ["O", 0.2943, 0.0979, 0.1278], ["O", 0.1471, 0.1965, 0.5881], ["Ta", 0.1385, 0.0411, 0.5008], ["O", 0.2552, 0.3462, 0.0978], ["Ho", 0.4825, 0.128, 0.9223], ["Ho", 0.7467, 0.2164, 0.0526], ["O", 0.664, 0.4523, 0.3748], ["Ho", 0.1265, 0.7883, 0.2422], ["O", 0.5293, 0.6467, 0.9903], ["Ho", 0.9231, 0.6463, 0.4327], ["Ho", 0.4378, 0.6349, 0.6655], ["O", 0.4142, 0.5138, 0.2365], ["O", 0.7258, 0.9356, 0.356], ["Ho", 0.3682, 0.8545, 0.4414], ["O", 0.2306, 0.1449, 0.3866], ["Ho", 0.6095, 0.7993, 0.9339], ["O", 0.7663, 0.8069, 0.7991], ["Ho", 0.6585, 0.8687, 0.6238], ["Ho", 0.0995, 0.6598, 0.9445], ["Ho", 0.9886, 0.4287, 0.7645], ["O", 0.2931, 0.0836, 0.848], ["O", 0.1254, 0.9655, 0.6578], ["O", 0.7796, 0.036, 0.6329], ["O", 0.8778, 0.3608, 0.1167], ["Ho", 0.7292, 0.4295, 0.5573], ["O", 0.8365, 0.3015, 0.4441], ["O", 0.4111, 0.2686, 0.5849], ["Ta", 0.1452, 0.7765, 0.6965], ["O", 0.0636, 0.4214, 0.5785], ["O", 0.2329, 0.8259, 0.8444], ["O", 0.6606, 0.3843, 0.1493], ["O", 0.2882, 0.5768, 0.9562], ["Ho", 0.0317, 0.2989, 0.4346], ["O", 0.5905, 0.1468, 0.4648], ["O", 0.0611, 0.823, 0.055], ["O", 0.5247, 0.7453, 0.5069], ["O", 0.4385, 0.0076, 0.3494], ["O", 0.5578, 0.1468, 0.1001], ["O", 0.2996, 0.8512, 0.1415], ["O", 0.0901, 0.4562, 0.9573], ["Ta", 0.7863, 0.3707, 0.272], ["O", 0.7444, 0.6642, 0.3241], ["O", 0.5198, 0.796, 0.7491], ["O", 0.7826, 0.735, 0.5733], ["O", 0.3533, 0.0261, 0.5599], ["O", 0.0492, 0.0468, 0.9389]]}, "structure_after_r2scan": {"lattice_angstrom": [[11.108, 0.029, -0.213], [0.029, 11.107, -0.017], [-0.213, -0.017, 11.053]], "sites_fractional": [["O", 0.869, 0.5465, 0.6245], ["Ho", 0.523, 0.3496, 0.7488], ["O", 0.464, 0.9328, 0.9712], ["O", 0.9129, 0.5977, 0.8485], ["Ho", 0.4766, 0.3423, 0.1464], ["O", 0.7693, 0.8447, 0.0733], ["O", 0.5549, 0.0383, 0.7542], ["O", 0.1718, 0.9042, 0.4012], ["O", 0.3394, 0.53, 0.4999], ["O", 0.3563, 0.4665, 0.761], ["O", 0.1393, 0.6117, 0.7487], ["O", 0.3459, 0.7042, 0.3189], ["O", 0.1946, 0.3907, 0.3295], ["Ho", 0.5565, 0.6313, 0.3522], ["Ho", 0.9097, 0.9136, 0.945], ["Ho", 0.7826, 0.1088, 0.437], ["O", 0.4198, 0.3237, 0.941], ["Ta", 0.2381, 0.2187, 0.2272], ["O", 0.004, 0.7457, 0.5913], ["O", 0.793, 0.0749, 0.9162], ["Ho", 0.2517, 0.3795, 0.6105], ["Ho", 0.3857, 0.6719, 0.1082], ["Ho", 0.3761, 0.9365, 0.7456], ["O", 0.9123, 0.2438, 0.7647], ["O", 0.5702, 0.7876, 0.2147], ["O", 0.9305, 0.7878, 0.2855], ["O", 0.001, 0.8067, 0.8062], ["O", 0.772, 0.202, 0.2572], ["O", 0.0709, 0.2306, 0.2201], ["O", 0.5845, 0.5067, 0.6626], ["Ta", 0.875, 0.7083, 0.7139], ["Ho", 0.0555, 0.4218, 0.1478], ["O", 0.6826, 0.276, 0.6578], ["Ho", 0.1106, 0.1389, 0.778], ["O", 0.1757, 0.3283, 0.7922], ["O", 0.6453, 0.2471, 0.8784], ["Ho", 0.2156, 0.957, 0.9964], ["Ta", 0.7607, 0.814, 0.243], ["O", 0.1248, 0.6396, 0.3924], ["O", 0.9866, 0.087, 0.4464], ["O", 0.9355, 0.4649, 0.317], ["O", 0.2942, 0.7804, 0.6186], ["Ta", 0.7617, 0.1601, 0.7626], ["Ta", 0.261, 0.5521, 0.3456], ["O", 0.1641, 0.6019, 0.165], ["O", 0.4072, 0.2521, 0.3084], ["Ta", 0.269, 0.4166, 0.9174], ["Ho", 0.4734, 0.97, 0.1715], ["Ta", 0.4303, 0.1489, 0.4572], ["O", 0.2959, 0.0962, 0.1287], ["O", 0.1484, 0.1994, 0.5856], ["Ta", 0.1406, 0.0404, 0.501], ["O", 0.2546, 0.344, 0.0952], ["Ho", 0.4835, 0.1236, 0.9189], ["Ho", 0.7433, 0.2153, 0.0566], ["O", 0.6624, 0.4551, 0.3738], ["Ho", 0.1269, 0.7855, 0.2396], ["O", 0.5297, 0.6448, 0.9946], ["Ho", 0.9289, 0.6408, 0.4318], ["Ho", 0.4399, 0.6333, 0.6637], ["O", 0.4153, 0.5135, 0.2362], ["O", 0.7318, 0.9504, 0.3302], ["Ho", 0.3636, 0.8525, 0.443], ["O", 0.232, 0.1425, 0.3857], ["Ho", 0.6075, 0.7964, 0.9381], ["O", 0.7649, 0.8119, 0.8051], ["Ho", 0.6488, 0.88, 0.6419], ["Ho", 0.0975, 0.6587, 0.947], ["Ho", 0.9967, 0.4402, 0.756], ["O", 0.2922, 0.0817, 0.85], ["O", 0.1297, 0.9657, 0.6589], ["O", 0.7806, 0.0411, 0.6405], ["O", 0.8732, 0.3589, 0.1163], ["Ho", 0.7266, 0.4305, 0.5578], ["O", 0.8373, 0.3036, 0.449], ["O", 0.4138, 0.2665, 0.5898], ["Ta", 0.1442, 0.7733, 0.6977], ["O", 0.0664, 0.426, 0.5709], ["O", 0.2319, 0.821, 0.8488], ["O", 0.6573, 0.3841, 0.1462], ["O", 0.2866, 0.5772, 0.9604], ["Ho", 0.0317, 0.2983, 0.4311], ["O", 0.5922, 0.1388, 0.4727], ["O", 0.0604, 0.8249, 0.0533], ["O", 0.5213, 0.7466, 0.511], ["O", 0.4388, 0.0016, 0.3544], ["O", 0.5575, 0.1457, 0.1017], ["O", 0.3008, 0.8509, 0.1439], ["O", 0.0891, 0.4553, 0.9533], ["Ta", 0.7847, 0.3727, 0.2725], ["O", 0.7463, 0.6665, 0.3301], ["O", 0.5158, 0.7906, 0.7553], ["O", 0.7748, 0.7518, 0.5758], ["O", 0.3471, 0.0242, 0.5613], ["O", 0.0504, 0.0449, 0.9309]]}, "run_times": ["r²SCAN and HSE06 on the channel's crystal in our DFT code (8 atoms): 8 s on 16 vCPUs (Intel Xeon).", "melt, quench and vibrations of the glass with PET-MAD, 6 runs (95 atoms): 1,827 to 1,907 s each on 4 vCPUs (AMD EPYC).", "r²SCAN relaxation of the glass in our DFT code, 6 runs (95 atoms): 103 to 598 s each on 16 vCPUs (AMD EPYC).", "levels of the glass in our DFT code, once with HSE06 and twice with dielectric-dependent PBE0, 6 runs (95 atoms): 207 to 459 s each on 16 vCPUs (AMD EPYC, Intel Xeon).", "melt and quench of the insulator on the channel with PET-MAD, 10 runs (264 atoms): 748 to 2,140 s each on 16 vCPUs (AMD EPYC, Intel Xeon).", "r²SCAN relaxation of the stack in our DFT code, 10 runs (360 atoms): 237 to 390 s each on 16 vCPUs (AMD EPYC, Intel Xeon)."]}